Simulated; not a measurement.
{"formula": "C9H10Cl2N2", "space_group": "P-1", "property": "electric field gradients and quadrupole couplings", "method": {"name": "r²SCAN+rVV10", "program": "dft", "known_error": "In our tests on 74 crystals, 83 quadrupole couplings of various elements lay typically 10% from the measured ones, and within 25% four times in five, though small ones can be far off."}, "notes": ["The gradients are for atoms at rest. Vzz is the tensor's principal value of largest size. A coupling is the size of eQVzz/h, for the isotope's tabulated quadrupole moment Q (Stone, IAEA, INDC(NDS)-0833, 2021). A site's number counts its element's sites in the structure's order.", "Our tests had no ²H, and no ¹⁴N in a molecule. Where water or a CH₃, NH₃ or NH₄ group turns, a measured coupling is an average, and can be far smaller.", "The remaining notes are on the crystal's structure and ground state.", "In a crystal of molecules, the gap in r²SCAN+rVV10 was typically 35 to 45% narrower than by G₀W₀ in our tests."], "caution": "Some of these results are doubtful; see the notes after them.", "structure": {"cell": {"a": 7.951, "b": 8.223, "c": 8.37, "alpha": 74.52, "beta": 78.67, "gamma": 61.43}, "sites": [["C", "2i", 0.0257, 0.2221, 0.3371], ["C", "2i", 0.0769, 0.902, 0.2376], ["C", "2i", 0.0601, 0.2576, 0.8588], ["C", "2i", 0.096, 0.7428, 0.1878], ["C", "2i", 0.1066, 0.9388, 0.7618], ["C", "2i", 0.1296, 0.7793, 0.7101], ["C", "2i", 0.2081, 0.0653, 0.3351], ["C", "2i", 0.2334, 0.908, 0.2865], ["C", "2i", 0.2363, 0.0975, 0.8586], ["H", "2i", -0.0076, 0.6557, 0.6215], ["H", "2i", 0.049, 0.3775, 0.8983], ["H", "2i", 0.235, 0.6201, 0.1858], ["H", "2i", 0.3265, 0.0712, 0.3745], ["H", "2i", 0.3145, 0.5271, 0.6371], ["H", "2i", 0.3733, 0.7865, 0.2858], ["H", "2i", 0.3632, 0.0865, 0.899], ["H", "2i", 0.3532, 0.5335, 0.8249], ["H", "2i", 0.388, 0.8278, 0.8334], ["H", "2i", 0.4289, 0.6505, 0.6439], ["N", "2i", 0.2552, 0.9466, 0.8125], ["N", "2i", 0.3161, 0.6176, 0.705], ["Cl", "2i", 0.3375, 0.3432, 0.5027], ["Cl", "2i", 0.3774, 0.3402, 0.0351]], "relaxed_in": "r²SCAN+rVV10", "starting_structure": "a measured one from the Crystallography Open Database"}, "values": {"sites": {"C1": {"Vzz_1e21_V_per_m2": 3.49, "asymmetry": 0.18}, "C2": {"Vzz_1e21_V_per_m2": 2.63, "asymmetry": 0.41}, "C3": {"Vzz_1e21_V_per_m2": 2.94, "asymmetry": 0.28}, "C4": {"Vzz_1e21_V_per_m2": 4.74, "asymmetry": 0.2}, "C5": {"Vzz_1e21_V_per_m2": -2.54, "asymmetry": 0.21}, "C6": {"Vzz_1e21_V_per_m2": -2.52, "asymmetry": 0.7}, "C7": {"Vzz_1e21_V_per_m2": 3.57, "asymmetry": 0.25}, "C8": {"Vzz_1e21_V_per_m2": 3.16, "asymmetry": 0.32}, "C9": {"Vzz_1e21_V_per_m2": 3.8, "asymmetry": 0.98}, "H1": {"Vzz_1e21_V_per_m2": 2.72, "asymmetry": 0.05, "isotope": "2H", "quadrupole_coupling_size_MHz": 0.188, "highest_NQR_line_MHz": 0.144}, "H2": {"Vzz_1e21_V_per_m2": 2.87, "asymmetry": 0.03, "isotope": "2H", "quadrupole_coupling_size_MHz": 0.198, "highest_NQR_line_MHz": 0.15}, "H3": {"Vzz_1e21_V_per_m2": 2.72, "asymmetry": 0.04, "isotope": "2H", "quadrupole_coupling_size_MHz": 0.188, "highest_NQR_line_MHz": 0.143}, "H4": {"Vzz_1e21_V_per_m2": 2.81, "asymmetry": 0.04, "isotope": "2H", "quadrupole_coupling_size_MHz": 0.194, "highest_NQR_line_MHz": 0.147}, "H5": {"Vzz_1e21_V_per_m2": 2.15, "asymmetry": 0.08, "isotope": "2H", "quadrupole_coupling_size_MHz": 0.148, "highest_NQR_line_MHz": 0.114}, "H6": {"Vzz_1e21_V_per_m2": 2.85, "asymmetry": 0.06, "isotope": "2H", "quadrupole_coupling_size_MHz": 0.197, "highest_NQR_line_MHz": 0.15}, "H7": {"Vzz_1e21_V_per_m2": 2.74, "asymmetry": 0.05, "isotope": "2H", "quadrupole_coupling_size_MHz": 0.19, "highest_NQR_line_MHz": 0.144}, "H8": {"Vzz_1e21_V_per_m2": 2.13, "asymmetry": 0.08, "isotope": "2H", "quadrupole_coupling_size_MHz": 0.147, "highest_NQR_line_MHz": 0.113}, "H9": {"Vzz_1e21_V_per_m2": 2.4, "asymmetry": 0.2, "isotope": "2H", "quadrupole_coupling_size_MHz": 0.166, "highest_NQR_line_MHz": 0.133}, "H10": {"Vzz_1e21_V_per_m2": 2.16, "asymmetry": 0.07, "isotope": "2H", "quadrupole_coupling_size_MHz": 0.149, "highest_NQR_line_MHz": 0.114}, "N1": {"Vzz_1e21_V_per_m2": 2.75, "asymmetry": 0.52, "isotope": "14N", "quadrupole_coupling_size_MHz": 1.36, "highest_NQR_line_MHz": 1.2}, "N2": {"Vzz_1e21_V_per_m2": 3.44, "asymmetry": 0.19, "isotope": "14N", "quadrupole_coupling_size_MHz": 1.7, "highest_NQR_line_MHz": 1.35}, "Cl1": {"Vzz_1e21_V_per_m2": -2.93, "asymmetry": 0.62, "Vzz_axis": "at 88° to the line to its nearest atom, an H", "isotope": "35Cl", "quadrupole_coupling_size_MHz": 5.78, "highest_NQR_line_MHz": 3.07}, "Cl2": {"Vzz_1e21_V_per_m2": 4.47, "asymmetry": 0.36, "Vzz_axis": "at 26° to the line to its nearest atom, an H", "isotope": "35Cl", "quadrupole_coupling_size_MHz": 8.84, "highest_NQR_line_MHz": 4.51}}}, "ground_state": {"method": "r²SCAN+rVV10", "program": "dft", "energy_above_hull_meV_per_atom": 193, "magnetic_order": "none"}, "notes_on_the_results": {"notes": ["By Löwdin's projections, Cl1's p orbital along the axis of Vzz holds 1.94 electrons, and the two across it 1.87 each on average; Cl2's p orbital along the axis of Vzz holds 1.82 electrons, and the two across it 1.93 each on average. These counts move charge from anions to cations, so they compare only between sites with like neighbours, and to about 0.03 electron. In our tests an imbalance of under 0.2 electron followed the gradient poorly.", "Where the asymmetry is near 1, Vzz's sign and axis say little.", "The remaining notes are on the crystal's structure and ground state.", "Its volume ends 6% smaller than in the measured structure from which it began. The calculation leaves out thermal and zero-point expansion."]}, "run_times": {"this_property": ["r²SCAN+rVV10 single point with electric field gradients (46 atoms, 100 k-points): 18 s on 16 vCPUs (AMD EPYC).", "r²SCAN+rVV10 single point (46 atoms, 100 k-points): 27 s on 16 vCPUs (AMD EPYC).", "Together these used 12 vCPU-minutes."]}}